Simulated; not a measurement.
{"material": "amorphous SiO₂/largely crystalline HfO₂ with an oxide layer of 50% B and 50% Ra", "family": "dipole layers between amorphous silica and largely crystalline hafnia", "design": {"dopant": "Ra", "codopant": "B", "share": 50}, "added_cations_1e14_per_cm2": {"B": 3.63, "Ra": 3.63}, "method": "Learned potentials made this structure. NEP89 quenched the two films, and PET-MAD relaxed them, and then, with every mass set to 25 u, melted the middle of the stack at 5000 K, held it at 3200 K for 4.5 ps, cooled it to 1400 K in 9 ps and then to 100 K, and relaxed it. r²SCAN at 500 eV (PAW, Γ point, dipole correction) then relaxed it for up to 12 steps, towards 0.12 eV/Å. Atoms tagged 0 stayed where the potentials put them, and those tagged 2 moved as one body. The undoped stacks' and crystalline oxides' values were calculated beforehand in the DFT code, with the same PAW files. A threshold shift is the vacuum step of a blank, which is the same stack with a layer of HfO₂, less this stack's.", "check_against_measurements": "This method missed its check: for six elements, differences between mean shifts were 0.32 V off, where 0.25 was allowed and predicting no change gives 0.44. That supports a large change's direction, and not its size. The other quantities are unchecked. No measured shift was compared for B. No measured shift was compared for Ra.", "limits": "There is no silicon channel, gate metal or fixed charge, and the layer was put at the interface by hand. The potentials have no explicit long-range electrostatics. PET-MAD's energies favour large dipoles more than r²SCAN's do, so it probably exaggerates differences between layers. The slab's free faces can set its gap. The melt's height is fixed by an assumed volume for each oxide, which the added thickness mostly repeats.", "note": "This is one small glass. Its step scatters from glass to glass by 0.6 to 1.2 V, depending on the layer, so only the mean of many is a prediction. A state's shares are as the DFT code divides it among the atoms, and another division would give other shares.", "zero_of_the_shifts": "The blank only adds HfO₂ to HfO₂, which should shift nothing, yet its vacuum step lies 0.26 ± 0.05 V from that of the stack with no layer, for an unknown cause. So the zero of these shifts is unsure by about that much, and those from the blank were mostly more negative than the measured ones.", "threshold_shift_of_all_cells_V": {"mean": -0.933, "standard_error": 0.08, "cells": 128, "mean_from_the_stack_with_no_layer": -0.669}, "r2SCAN": {"vacuum_step_hafnia_less_silica_eV": -1.315, "slab_gap_eV": 3.914, "highest_filled_state_shares": {"O": 0.92, "Si": 0.05, "Hf": 0.0, "Ra": 0.03, "B": 0.0}, "lowest_empty_state_shares": {"O": 0.5, "Si": 0.02, "Hf": 0.16, "Ra": 0.28, "B": 0.04}, "threshold_shift_V": -0.303, "largest_force_left_eV_per_angstrom": 0.081, "dopants": {"B": {"effective_coordination_number": 2.92, "oxygen_bond_angstrom": 1.374, "share_of_its_oxygens_on_Si": 0.33, "share_of_its_oxygens_on_Hf": 0.58}, "Ra": {"effective_coordination_number": 5.41, "oxygen_bond_angstrom": 2.763, "share_of_its_oxygens_on_Si": 0.37, "share_of_its_oxygens_on_Hf": 0.58}}, "Si_O_Si_bridges": 43, "oxygens_on_one_Si": 11, "O_O_bonds": 0}, "structure_from_the_learned_potentials": {"cell_angstrom": [10.5, 10.5, 30.0], "elements": "O O O O O O Si Si O Si Si O Si Si O O O Si O O O O O Si O Si O O O O O O Si O O Si Si Si O Si O O O O Si O O O Si O O Si Si Si O Si O O O Si O Si O O O Si O O O Si O O O Hf O Hf O O Hf O O O O O Hf Hf O O O O O O Hf O Hf O O O O Hf O O O O O O Hf Hf Hf Hf O O Hf O O O Hf Hf O O O Hf O O O Hf Hf Hf O Hf O O O Hf Hf O O Hf O O O O O Hf Ra O Ra O O B B B O Ra O O O O O Ra O B", "tags": "010010110101110000001111100001100101110110010101000011100010001111111111211221122212122212112112111122211112121122222122212122222121121112112111111111111111111111", "positions_angstrom": [[6.141, 8.973, 7.68], [9.674, 5.494, 11.378], [9.391, 1.949, 9.44], [10.166, 5.298, 6.634], [0.947, 7.698, 10.193], [6.963, 2.756, 8.793], [8.353, 3.179, 9.558], [0.661, 10.164, 13.372], [1.742, 6.793, 5.862], [4.008, 9.374, 11.018], [8.683, 5.002, 7.24], [8.825, 0.405, 11.491], [8.202, 4.877, 11.699], [2.896, 0.758, 14.998], [5.403, 3.307, 6.835], [3.148, 7.397, 8.039], [1.824, 9.548, 8.363], [3.17, 6.574, 6.634], [3.683, 3.306, 8.813], [4.172, 9.455, 9.43], [3.168, 0.165, 11.419], [7.177, 0.475, 13.656], [0.948, 8.827, 12.55], [3.112, 3.903, 10.278], [5.698, 7.389, 10.536], [0.199, 6.823, 6.384], [8.494, 9.266, 6.956], [4.538, 7.1, 5.906], [6.724, 8.22, 5.385], [3.012, 2.71, 11.367], [0.718, 3.94, 12.917], [7.877, 6.436, 7.019], [0.592, 8.653, 8.95], [1.602, 4.547, 10.363], [10.077, 9.801, 9.434], [9.032, 0.418, 9.91], [1.645, 7.731, 11.633], [6.274, 8.089, 11.93], [7.638, 0.006, 9.194], [10.293, 9.129, 19.658], [4.323, 0.232, 15.572], [3.407, 5.007, 6.886], [8.854, 4.558, 8.814], [1.507, 6.277, 12.321], [5.357, 8.448, 6.323], [9.458, 1.2, 16.715], [4.016, 9.436, 6.665], [7.758, 8.665, 12.266], [8.147, 7.855, 6.174], [7.968, 3.675, 6.555], [6.979, 1.038, 6.847], [7.304, 10.127, 7.668], [2.582, 1.411, 12.19], [5.517, 5.791, 10.256], [5.332, 9.404, 11.938], [4.506, 4.257, 7.802], [0.11, 7.644, 7.786], [5.345, 5.358, 8.715], [6.014, 6.888, 13.023], [3.329, 9.028, 8.114], [9.567, 7.525, 5.406], [6.842, 2.643, 7.183], [8.265, 3.341, 11.188], [9.616, 10.078, 13.79], [2.215, 1.852, 15.984], [8.246, 10.187, 12.829], [4.212, 4.991, 10.905], [1.735, 10.182, 14.629], [6.956, 5.348, 10.805], [0.691, 4.964, 11.7], [3.205, 8.044, 11.471], [3.296, 1.625, 13.662], [10.352, 3.55, 24.613], [0.914, 1.698, 17.438], [10.257, 10.386, 20.792], [10.35, 10.24, 23.088], [5.101, 9.122, 22.8], [6.886, 5.323, 20.886], [5.12, 6.728, 20.52], [5.1, 6.4, 22.601], [5.101, 3.87, 22.791], [6.848, 3.55, 24.611], [10.428, 5.298, 20.935], [8.6, 9.125, 22.795], [5.133, 1.494, 20.526], [6.85, 4.988, 23.081], [10.353, 6.356, 24.553], [10.348, 1.106, 24.565], [3.428, 2.613, 20.817], [1.599, 9.12, 22.796], [6.914, 4.257, 17.099], [3.274, 5.304, 20.861], [1.6, 7.648, 24.185], [3.285, 0.028, 20.981], [3.511, 4.055, 19.26], [8.601, 3.875, 22.799], [10.372, 2.456, 20.683], [3.321, 7.815, 20.605], [0.107, 3.518, 17.301], [3.317, 9.38, 19.196], [5.108, 1.149, 22.604], [8.6, 6.402, 22.598], [3.347, 8.796, 24.615], [6.846, 2.572, 20.717], [1.676, 3.008, 19.055], [8.004, 0.446, 18.52], [6.871, 4.09, 19.061], [1.6, 2.401, 24.19], [6.724, 9.344, 19.185], [5.1, 7.649, 24.188], [8.711, 5.507, 18.91], [5.969, 9.57, 16.87], [10.352, 4.986, 23.082], [3.351, 6.353, 24.557], [1.605, 6.397, 22.599], [10.349, 8.797, 24.612], [3.35, 10.234, 23.087], [1.76, 1.51, 20.558], [6.85, 6.356, 24.556], [6.851, 8.798, 24.614], [8.601, 1.155, 22.604], [10.295, 4.041, 19.308], [1.602, 3.868, 22.795], [2.146, 0.613, 18.759], [3.352, 3.547, 24.612], [3.351, 4.986, 23.082], [8.6, 7.652, 24.183], [5.102, 2.402, 24.186], [3.353, 1.105, 24.556], [8.526, 1.478, 20.488], [1.596, 1.148, 22.607], [6.935, 0.01, 20.89], [1.326, 8.554, 19.229], [6.851, 10.24, 23.089], [8.567, 6.746, 20.507], [10.296, 10.317, 18.293], [6.852, 7.856, 20.648], [8.601, 2.402, 24.19], [3.58, 9.159, 17.145], [8.611, 2.934, 19.021], [6.855, 1.108, 24.564], [10.305, 7.837, 20.867], [3.045, 4.747, 17.332], [1.556, 6.798, 20.513], [2.573, 4.44, 14.408], [5.105, 2.882, 18.908], [6.87, 1.588, 15.835], [7.145, 6.614, 15.076], [1.353, 6.026, 16.271], [4.654, 9.799, 16.601], [9.174, 0.42, 17.783], [1.876, 5.51, 17.378], [8.794, 8.478, 19.141], [9.151, 5.377, 16.11], [5.064, 0.108, 19.103], [5.123, 8.066, 18.923], [1.04, 1.015, 12.516], [1.375, 5.687, 18.726], [5.127, 5.426, 18.987], [5.093, 6.692, 16.648], [7.814, 5.246, 13.255], [7.0, 6.28, 13.808]]}, "structure_after_r2SCAN": {"cell_angstrom": [10.5, 10.5, 30.0], "elements": "O O O O O O Si Si O Si Si O Si Si O O O Si O O O O O Si O Si O O O O O O Si O O Si Si Si O Si O O O O Si O O O Si O O Si Si Si O Si O O O Si O Si O O O Si O O O Si O O O Hf O Hf O O Hf O O O O O Hf Hf O O O O O O Hf O Hf O O O O Hf O O O O O O Hf Hf Hf Hf O O Hf O O O Hf Hf O O O Hf O O O Hf Hf Hf O Hf O O O Hf Hf O O Hf O O O O O Hf Ra O Ra O O B B B O Ra O O O O O Ra O B", "tags": "010010110101110000001111100001100101110110010101000011100010001111111111211221122212122212112112111122211112121122222122212122222121121112112111111111111111111111", "positions_angstrom": [[6.141, 8.973, 7.68], [9.716, 5.454, 11.355], [9.391, 1.949, 9.44], [10.166, 5.298, 6.634], [0.962, 7.697, 10.185], [6.963, 2.756, 8.793], [8.352, 3.178, 9.56], [0.674, 10.119, 13.365], [1.742, 6.793, 5.862], [4.017, 9.355, 11.023], [8.683, 5.002, 7.24], [8.825, 0.422, 11.492], [8.232, 4.878, 11.682], [2.881, 0.692, 15.039], [5.403, 3.307, 6.835], [3.148, 7.397, 8.039], [1.824, 9.548, 8.363], [3.17, 6.574, 6.634], [3.683, 3.306, 8.813], [4.172, 9.455, 9.43], [3.178, 0.139, 11.442], [7.178, 0.392, 13.665], [0.978, 8.772, 12.563], [3.15, 3.874, 10.303], [5.716, 7.387, 10.495], [0.199, 6.823, 6.384], [8.494, 9.266, 6.956], [4.538, 7.1, 5.906], [6.724, 8.22, 5.385], [3.072, 2.688, 11.406], [0.724, 3.866, 12.891], [7.877, 6.436, 7.019], [0.592, 8.653, 8.95], [1.644, 4.51, 10.369], [10.077, 9.801, 9.434], [9.032, 0.418, 9.918], [1.662, 7.684, 11.628], [6.308, 8.08, 11.889], [7.638, 0.006, 9.194], [10.246, 9.013, 19.742], [4.291, 0.14, 15.624], [3.407, 5.007, 6.886], [8.854, 4.558, 8.814], [1.531, 6.232, 12.314], [5.357, 8.448, 6.323], [9.454, 0.996, 16.717], [4.016, 9.436, 6.665], [7.799, 8.648, 12.191], [8.147, 7.855, 6.174], [7.968, 3.675, 6.555], [6.979, 1.038, 6.847], [7.304, 10.127, 7.668], [2.602, 1.391, 12.219], [5.542, 5.781, 10.257], [5.35, 9.381, 11.922], [4.506, 4.257, 7.802], [0.11, 7.644, 7.786], [5.345, 5.358, 8.715], [6.064, 6.877, 12.963], [3.329, 9.028, 8.114], [9.567, 7.525, 5.406], [6.842, 2.643, 7.183], [8.243, 3.336, 11.182], [9.628, 10.011, 13.758], [2.205, 1.777, 16.041], [8.259, 10.154, 12.816], [4.262, 4.959, 10.914], [1.725, 10.122, 14.643], [7.006, 5.372, 10.768], [0.725, 4.91, 11.708], [3.222, 8.012, 11.46], [3.283, 1.584, 13.714], [10.303, 3.44, 24.666], [0.872, 1.584, 17.478], [10.219, 10.257, 20.885], [10.301, 10.131, 23.14], [5.051, 9.012, 22.853], [6.851, 5.219, 20.956], [5.068, 6.62, 20.568], [5.051, 6.29, 22.654], [5.052, 3.761, 22.844], [6.799, 3.441, 24.663], [10.377, 5.169, 20.994], [8.551, 9.016, 22.847], [5.09, 1.386, 20.575], [6.801, 4.879, 23.134], [10.304, 6.247, 24.605], [10.299, 0.997, 24.617], [3.381, 2.495, 20.881], [1.55, 9.011, 22.848], [6.827, 4.173, 17.16], [3.216, 5.183, 20.93], [1.55, 7.538, 24.237], [3.23, -0.095, 21.035], [3.472, 3.938, 19.325], [8.552, 3.766, 22.851], [10.321, 2.329, 20.72], [3.261, 7.693, 20.652], [0.052, 3.383, 17.344], [3.265, 9.257, 19.236], [5.059, 1.04, 22.656], [8.551, 6.293, 22.651], [3.298, 8.687, 24.667], [6.805, 2.458, 20.786], [1.629, 2.888, 19.111], [7.946, 0.329, 18.525], [6.828, 3.986, 19.093], [1.551, 2.292, 24.242], [6.66, 9.238, 19.212], [5.05, 7.54, 24.24], [8.662, 5.391, 18.967], [5.923, 9.464, 16.933], [10.303, 4.877, 23.134], [3.302, 6.244, 24.609], [1.556, 6.288, 22.651], [10.299, 8.688, 24.664], [3.301, 10.125, 23.139], [1.715, 1.397, 20.604], [6.8, 6.247, 24.608], [6.802, 8.689, 24.666], [8.552, 1.046, 22.656], [10.236, 3.925, 19.345], [1.553, 3.759, 22.847], [2.116, 0.502, 18.806], [3.302, 3.438, 24.664], [3.302, 4.877, 23.134], [8.55, 7.543, 24.236], [5.053, 2.293, 24.238], [3.304, 0.996, 24.608], [8.468, 1.365, 20.53], [1.547, 1.039, 22.659], [6.885, -0.1, 20.934], [1.267, 8.436, 19.295], [6.801, 10.131, 23.141], [8.513, 6.634, 20.56], [10.248, 10.231, 18.417], [6.802, 7.745, 20.686], [8.552, 2.293, 24.243], [3.537, 9.05, 17.186], [8.55, 2.811, 19.076], [6.806, 0.998, 24.616], [10.255, 7.717, 20.944], [3.014, 4.66, 17.403], [1.5, 6.676, 20.565], [2.522, 4.334, 14.537], [5.058, 2.752, 18.968], [6.834, 1.461, 15.911], [7.063, 6.52, 15.066], [1.293, 5.913, 16.357], [4.613, 9.685, 16.645], [9.14, 0.292, 17.828], [1.833, 5.405, 17.454], [8.749, 8.38, 19.222], [9.123, 5.312, 16.1], [5.006, -0.013, 19.172], [5.059, 7.959, 18.992], [1.056, 0.973, 12.518], [1.325, 5.56, 18.793], [5.075, 5.299, 19.074], [5.046, 6.559, 16.698], [7.844, 5.238, 13.23], [7.002, 6.251, 13.782]]}, "run_times": ["melt and quench of 2 cells with the learned potential PET-MAD, 64 runs (162 atoms): 3,363 to 5,382 s each on 4 vCPUs (AMD EPYC).", "r²SCAN relaxation, 128 runs (162 atoms): 277 to 1,927 s each on 16 vCPUs (AMD EPYC, Intel Xeon).", "HSE06 single point, 4 runs (162 atoms): 402 to 919 s each on 16 vCPUs (AMD EPYC, Intel Xeon)."]}